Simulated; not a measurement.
{"material": "Li(110) on B-ended ScB₂(11−21) (aluminium diboride structure)", "family": "metal films on borides", "design": {"metal": "Li(110)", "substrate": "ScB2(11-21):B"}, "interface": "Li(110) on B-ended ScB₂(11−21) (aluminium diboride structure)", "metal_structure": "bcc", "model": "A clean film on a clean face, at 0 K. It is strained to a common cell with at least six of its atoms to a layer, and never to a smaller one or a multiple of that, even where the two lattices match, so it usually meets the face at many different sites. The work of adhesion is the work to part them, or twice the metal's surface energy if that is less. The contact angle follows from it by the Young–Dupré equation.", "method": "r²SCAN+rVV10 with PAW at 450 eV, in the DFT code. The learned potential PET-MAD searched for the face's reconstruction and the film's placing, and DFT relaxed the lowest that it found, with the ceramic's lower half held and the film's outer layers rigid. There is no dipole correction. Each material's crystal and surface energy, and an insulator's band edges, were calculated once beforehand, and aren't among this design's timed runs.", "check_against_measurements": {"summary": "The work of adhesion was compared with published wetting, mostly read at second hand (Samsonov 1973, Passerone 2006 and 2007, and others). Nearly all is of liquid drops, whose works were divided by 0.78, the median ratio of the liquids' measured tensions to the calculated surface energies. On 18 pairs, changes were 1.21 J/m² off, against 1.36 for predicting none. All 18 were calculated to wet fully, though 13 were measured at over 90°, perhaps on oxidised faces. Each value is then twice the metal's surface energy, whatever the substrate. With one disputed pair, Cu on TiB₂, the method is no better than predicting no change. The height is unchecked. Those pairs are all on TiB₂, ZrB₂ and HfB₂, so the other borides are unchecked, as are films of Sb, Bi and compounds.", "properties": {"work of adhesion": {"bar": "missed, with an error in a change of 1.21 J/m² where at most 0.45 was allowed, and 55% of signs right where 80% were needed", "least_change_taken_as_resolved": "1.3 J/m²"}}}, "warnings": ["This face's ending names its highest atoms, or an ionic crystal's highest cation, which needn't make up its whole outer plane."], "caution": "Some of these results are doubtful; see the notes after them.", "work_of_adhesion_J_per_m2": 1.1, "work_to_part_J_per_m2": 2.6, "work_to_part_before_sides_relax_J_per_m2": 3.26, "work_to_part_by_PET_MAD_J_per_m2": 2.5, "given_back_as_sides_relax_J_per_m2": {"film": 0.39, "ceramic": 0.27}, "contact_angle_degrees": 0, "metal_surface_energy_J_per_m2": 0.55, "ceramic_surface_energy_mean_of_both_faces_J_per_m2": 3.21, "first_layer_above_highest_ceramic_atom_angstrom": 1.44, "first_layer_to_nearest_ceramic_atom": {"Li–B": {"least_angstrom": 2.18, "mean_angstrom": 2.35, "film_atoms": 12, "film_atoms_near_the_least": 10, "near_means_within_angstrom": 0.35}, "Li–Sc": {"least_angstrom": 2.93, "mean_angstrom": 3.14, "film_atoms": 12, "film_atoms_near_the_least": 8, "near_means_within_angstrom": 0.35}}, "in_the_top_angstrom_of_a_cell_of_the_bare_face": "2 B and 1 Sc", "area_angstrom2": 104.7, "film_principal_strains": [0.0349, -0.0118], "angle_as_laid_between_film_shortest_in_plane_bond_and_face_shortest_repeat_degrees": 13.8, "k_mesh": [4, 2, 1], "crystals": ["ScB₂ is indexed in P6/mmm, with a = 3.139 Å, c = 3.518 Å, as DFT relaxed it. It started from the Crystallography Open Database's entry 1510831, which PET-MAD relaxed first."], "structure_relaxed_by_PET_MAD": {"cell_angstrom": [[-6.294, 4.443, 0.0], [-10.986, -8.885, 0.0], [0.0, 0.0, 28.202]], "elements": ["B", "B", "B", "B", "B", "B", "B", "B", "B", "B", "Sc", "Sc", "Sc", "Sc", "Sc", "B", "B", "B", "B", "B", "B", "B", "B", "B", "B", "Sc", "Sc", "Sc", "Sc", "Sc", "B", "B", "B", "B", "B", "B", "B", "B", "B", "B", "Sc", "Sc", "Sc", "Sc", "Sc", "B", "B", "B", "B", "B", "B", "B", "B", "B", "B", "Sc", "Sc", "Sc", "Sc", "Sc", "B", "B", "B", "B", "B", "B", "B", "B", "B", "B", "Sc", "Sc", "Sc", "Sc", "Sc", "B", "B", "B", "B", "B", "B", "B", "B", "B", "B", "Sc", "Sc", "Sc", "Sc", "Sc", "Li", "Li", "Li", "Li", "Li", "Li", "Li", "Li", "Li", "Li", "Li", "Li", "Li", "Li", "Li", "Li", "Li", "Li", "Li", "Li", "Li", "Li", "Li", "Li", "Li", "Li", "Li", "Li", "Li", "Li", "Li", "Li", "Li", "Li", "Li", "Li", "Li", "Li", "Li", "Li", "Li", "Li", "Li", "Li", "Li", "Li", "Li", "Li"], "positions_angstrom": [[-9.07, -4.585, 13.264], [-10.646, -0.167, 13.228], [-5.922, -0.151, 13.287], [-1.215, -0.171, 13.261], [-13.765, -4.611, 13.182], [-11.245, -7.698, 13.24], [-12.846, -3.241, 13.302], [-8.098, -3.24, 13.213], [-9.69, 1.202, 13.275], [-4.961, 1.184, 13.17], [-11.472, -5.21, 12.69], [-6.76, -5.21, 12.688], [-8.333, -0.771, 12.705], [-3.622, -0.773, 12.669], [-5.181, 3.66, 12.746], [-10.2, -7.22, 11.942], [-11.78, -2.779, 11.951], [-7.053, -2.772, 11.933], [-8.639, 1.658, 11.945], [-3.916, 1.668, 11.918], [-9.158, -5.736, 11.943], [-10.735, -1.308, 11.94], [-6.013, -1.3, 11.946], [-7.59, 3.134, 11.947], [-13.865, -5.75, 11.922], [-14.149, -3.316, 11.185], [-9.438, -3.323, 11.181], [-4.714, -3.323, 11.185], [-6.303, 1.113, 11.177], [-1.58, 1.114, 11.185], [-8.104, -5.365, 10.504], [-9.68, -0.927, 10.5], [-4.966, -0.926, 10.504], [-6.542, 3.516, 10.51], [-12.814, -5.368, 10.494], [-16.493, -3.899, 10.511], [-11.78, -3.895, 10.508], [-7.061, -3.895, 10.499], [-8.643, 0.544, 10.506], [-3.925, 0.544, 10.492], [-10.465, -5.923, 9.782], [-12.045, -1.482, 9.783], [-7.328, -1.48, 9.782], [-2.612, -1.483, 9.783], [-4.195, 2.964, 9.778], [-15.457, -3.511, 9.064], [-10.742, -3.511, 9.064], [-6.027, -3.511, 9.064], [-7.607, 0.932, 9.064], [-2.892, 0.932, 9.064], [-8.118, -6.473, 9.064], [-9.697, -2.03, 9.064], [-4.982, -2.03, 9.064], [-6.562, 2.413, 9.064], [-12.833, -6.473, 9.064], [-13.082, -4.078, 8.363], [-8.367, -4.078, 8.363], [-9.946, 0.364, 8.363], [-5.231, 0.364, 8.363], [-0.516, 0.364, 8.363], [-11.78, -6.103, 7.606], [-13.36, -1.66, 7.606], [-8.645, -1.66, 7.606], [-3.93, -1.66, 7.606], [-5.509, 2.782, 7.606], [-10.738, -4.626, 7.607], [-6.024, -4.626, 7.607], [-7.603, -0.183, 7.607], [-2.888, -0.183, 7.607], [-15.453, -4.625, 7.607], [-9.423, -6.66, 6.86], [-11.003, -2.218, 6.86], [-6.288, -2.218, 6.86], [-7.867, 2.225, 6.86], [-3.152, 2.225, 6.86], [-14.334, -4.232, 6.289], [-9.619, -4.232, 6.289], [-11.198, 0.211, 6.289], [-6.483, 0.211, 6.289], [-1.768, 0.211, 6.289], [-13.356, -2.847, 6.289], [-8.641, -2.847, 6.289], [-3.926, -2.847, 6.289], [-5.505, 1.596, 6.289], [-11.776, -7.289, 6.289], [-11.995, -4.845, 5.5], [-7.28, -4.845, 5.5], [-8.86, -0.402, 5.5], [-4.145, -0.402, 5.5], [-5.724, 4.04, 5.5], [-14.606, 0.55, 15.322], [-12.428, -1.64, 15.425], [-10.415, -2.615, 13.873], [-15.245, -2.514, 13.893], [-13.694, -4.196, 15.329], [-19.904, -2.583, 13.904], [-17.73, -4.084, 15.347], [-22.273, -3.72, 15.317], [-20.105, -5.918, 15.369], [-18.264, -7.093, 13.87], [-22.998, -7.062, 13.884], [-10.113, 0.289, 15.338], [-7.256, -1.019, 15.601], [-12.128, 0.524, 17.685], [-9.632, -2.194, 17.614], [-14.8, -0.927, 17.83], [-12.442, -3.386, 17.927], [-17.122, -1.006, 15.642], [-15.794, -3.849, 17.755], [-13.795, -6.479, 17.5], [-19.032, -4.708, 17.956], [-16.96, -6.807, 17.71], [-22.014, -5.411, 17.821], [-19.702, -7.954, 17.864], [-13.982, 1.071, 20.245], [-12.275, -1.52, 20.245], [-10.568, -4.112, 20.245], [-15.155, -2.261, 20.245], [-13.448, -4.852, 20.245], [-18.035, -3.001, 20.245], [-16.328, -5.593, 20.245], [-20.915, -3.742, 20.245], [-19.208, -6.333, 20.245], [-17.501, -8.924, 20.245], [-22.088, -7.073, 20.245], [-9.395, -0.78, 20.245], [-7.101, -1.705, 22.702], [-11.688, 0.146, 22.702], [-9.981, -2.446, 22.702], [-14.568, -0.595, 22.702], [-12.861, -3.186, 22.702], [-17.448, -1.335, 22.702], [-15.741, -3.927, 22.702], [-14.034, -6.518, 22.702], [-18.621, -4.667, 22.702], [-16.914, -7.258, 22.702], [-21.501, -5.407, 22.702], [-19.794, -7.999, 22.702]]}, "structure_relaxed_by_DFT": {"cell_angstrom": [[-6.294, 4.443, 0.0], [-10.986, -8.885, 0.0], [0.0, 0.0, 28.202]], "elements": ["B", "B", "B", "B", "B", "B", "B", "B", "B", "B", "Sc", "Sc", "Sc", "Sc", "Sc", "B", "B", "B", "B", "B", "B", "B", "B", "B", "B", "Sc", "Sc", "Sc", "Sc", "Sc", "B", "B", "B", "B", "B", "B", "B", "B", "B", "B", "Sc", "Sc", "Sc", "Sc", "Sc", "B", "B", "B", "B", "B", "B", "B", "B", "B", "B", "Sc", "Sc", "Sc", "Sc", "Sc", "B", "B", "B", "B", "B", "B", "B", "B", "B", "B", "Sc", "Sc", "Sc", "Sc", "Sc", "B", "B", "B", "B", "B", "B", "B", "B", "B", "B", "Sc", "Sc", "Sc", "Sc", "Sc", "Li", "Li", "Li", "Li", "Li", "Li", "Li", "Li", "Li", "Li", "Li", "Li", "Li", "Li", "Li", "Li", "Li", "Li", "Li", "Li", "Li", "Li", "Li", "Li", "Li", "Li", "Li", "Li", "Li", "Li", "Li", "Li", "Li", "Li", "Li", "Li", "Li", "Li", "Li", "Li", "Li", "Li", "Li", "Li", "Li", "Li", "Li", "Li"], "positions_angstrom": [[-9.056, -4.589, 13.239], [-10.626, -0.173, 13.206], [-5.907, -0.15, 13.276], [-1.2, -0.173, 13.24], [-13.735, -4.613, 13.165], [-11.239, -7.707, 13.226], [-12.828, -3.249, 13.289], [-8.09, -3.26, 13.188], [-9.678, 1.19, 13.27], [-4.95, 1.163, 13.15], [-11.472, -5.21, 12.71], [-6.758, -5.209, 12.703], [-8.333, -0.774, 12.73], [-3.62, -0.777, 12.697], [-5.184, 3.667, 12.758], [-10.224, -7.203, 11.909], [-11.808, -2.762, 11.909], [-7.078, -2.757, 11.9], [-8.667, 1.669, 11.909], [-3.942, 1.689, 11.884], [-9.181, -5.717, 11.905], [-10.756, -1.285, 11.9], [-6.042, -1.28, 11.912], [-7.616, 3.156, 11.906], [-13.89, -5.73, 11.887], [-14.161, -3.307, 11.203], [-9.452, -3.316, 11.19], [-4.724, -3.313, 11.199], [-6.316, 1.123, 11.193], [-1.589, 1.12, 11.197], [-8.107, -5.359, 10.493], [-9.685, -0.92, 10.49], [-4.97, -0.916, 10.495], [-6.547, 3.522, 10.495], [-12.817, -5.36, 10.486], [-16.496, -3.895, 10.497], [-11.789, -3.893, 10.493], [-7.068, -3.891, 10.488], [-8.65, 0.546, 10.494], [-3.931, 0.546, 10.486], [-10.47, -5.921, 9.781], [-12.05, -1.48, 9.783], [-7.334, -1.476, 9.784], [-2.618, -1.482, 9.783], [-4.201, 2.968, 9.776], [-15.457, -3.511, 9.064], [-10.742, -3.511, 9.064], [-6.027, -3.511, 9.064], [-7.607, 0.932, 9.064], [-2.892, 0.932, 9.064], [-8.118, -6.473, 9.064], [-9.697, -2.03, 9.064], [-4.982, -2.03, 9.064], [-6.562, 2.413, 9.064], [-12.833, -6.473, 9.064], [-13.082, -4.078, 8.363], [-8.367, -4.078, 8.363], [-9.946, 0.364, 8.363], [-5.231, 0.364, 8.363], [-0.516, 0.364, 8.363], [-11.78, -6.103, 7.606], [-13.36, -1.66, 7.606], [-8.645, -1.66, 7.606], [-3.93, -1.66, 7.606], [-5.509, 2.782, 7.606], [-10.738, -4.626, 7.607], [-6.024, -4.626, 7.607], [-7.603, -0.183, 7.607], [-2.888, -0.183, 7.607], [-15.453, -4.625, 7.607], [-9.423, -6.66, 6.86], [-11.003, -2.218, 6.86], [-6.288, -2.218, 6.86], [-7.867, 2.225, 6.86], [-3.152, 2.225, 6.86], [-14.334, -4.232, 6.289], [-9.619, -4.232, 6.289], [-11.198, 0.211, 6.289], [-6.483, 0.211, 6.289], [-1.768, 0.211, 6.289], [-13.356, -2.847, 6.289], [-8.641, -2.847, 6.289], [-3.926, -2.847, 6.289], [-5.505, 1.596, 6.289], [-11.776, -7.289, 6.289], [-11.995, -4.845, 5.5], [-7.28, -4.845, 5.5], [-8.86, -0.402, 5.5], [-4.145, -0.402, 5.5], [-5.724, 4.04, 5.5], [-14.618, 0.572, 15.29], [-12.422, -1.706, 15.466], [-10.497, -2.578, 13.84], [-15.321, -2.438, 13.884], [-13.726, -4.198, 15.304], [-19.958, -2.531, 13.879], [-17.796, -4.08, 15.324], [-22.233, -3.642, 15.304], [-20.129, -6.002, 15.454], [-18.347, -7.036, 13.836], [-23.07, -7.008, 13.869], [-10.147, 0.26, 15.311], [-7.179, -0.945, 15.704], [-12.051, 0.448, 17.686], [-9.656, -2.216, 17.583], [-14.751, -0.945, 17.802], [-12.514, -3.347, 17.932], [-17.153, -1.016, 15.753], [-15.81, -3.872, 17.709], [-13.827, -6.446, 17.495], [-19.056, -4.713, 17.95], [-17.0, -6.882, 17.706], [-22.039, -5.424, 17.817], [-19.777, -7.952, 17.874], [-13.984, 1.073, 20.22], [-12.277, -1.518, 20.22], [-10.57, -4.11, 20.22], [-15.157, -2.259, 20.22], [-13.45, -4.85, 20.22], [-18.037, -2.999, 20.22], [-16.33, -5.591, 20.22], [-20.917, -3.74, 20.22], [-19.21, -6.331, 20.22], [-17.503, -8.923, 20.22], [-22.09, -7.072, 20.22], [-9.397, -0.778, 20.22], [-7.103, -1.704, 22.676], [-11.69, 0.148, 22.676], [-9.983, -2.444, 22.676], [-14.571, -0.593, 22.676], [-12.864, -3.184, 22.676], [-17.451, -1.333, 22.676], [-15.744, -3.925, 22.676], [-14.036, -6.516, 22.676], [-18.624, -4.665, 22.676], [-16.916, -7.257, 22.676], [-21.504, -5.406, 22.676], [-19.796, -7.997, 22.676]]}, "work_of_adhesion_is_capped": "The calculated work to part is larger than the metal's own work of cohesion, so the work of adhesion is the latter. The work to part is the interface's, and a margin of under about 0.1 J/m² doesn't settle which would break first.", "notes_on_the_results": {"warnings": ["The first layer's atoms have moved sideways against one another by 0.9 Å in rms, so that layer has turned or rearranged under the rest of the film, and the results are for that structure. In PET-MAD this placing takes 2.50 J/m² to part, against a median of 2.49 for all 16.", "In every placing that PET-MAD tried, some atom left its layer, so this interface is not abrupt."]}, "run_times": ["search of a film's placings with PET-MAD (138 atoms): 219 s on 16 vCPUs (AMD EPYC).", "r²SCAN+rVV10 relaxation of a slab, 6 runs (48 to 138 atoms): 41 to 1,031 s each on 16 vCPUs (AMD EPYC, Intel Xeon)."]}